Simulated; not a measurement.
{"material": "amorphous Hf₇₅Sr₂₅ oxide", "nominal_atomic_percent": {"Hf": 27.27, "O": 63.64, "Sr": 9.09}, "how_its_cells_were_made": "The learned potential PET-MAD-S 1.6 cooled 6 melts of about 99 atoms (starting temperature 4300 to 4500 K) at 95 to 99 K/ps, with its pressure corrected to DFT's, to 45% of their starting temperature, and then to 300 K in a few ps. VASP, in r²SCAN+rVV10 without spin, then relaxed each glass's atoms and volume at 0 K. Springs kept the hot anions from pairing. So fast a quench leaves more disorder than a real glass has, and the composition may really crystallise or unmix.", "cell": "Number 2 of 6. One cell's values scatter about the glass's.", "atoms_in_the_cell": {"Hf": 27, "O": 63, "Sr": 9}, "structure": {"method": "A learned potential's quench, last relaxed in r²SCAN+rVV10 by our DFT code.", "cubic_cell_side_angstrom": 11.153, "positions_angstrom": {"Hf": [[0.3, 7.72, 7.83], [1.98, 10.67, 2.96], [4.51, 0.57, 0.8], [8.68, 10.46, 7.83], [8.35, 7.67, 5.65], [11.07, 10.09, 5.55], [5.74, 9.97, 5.62], [10.17, 4.9, 7.15], [5.36, 1.83, 3.7], [9.76, 8.56, 0.06], [0.24, 1.59, 0.41], [4.01, 8.23, 2.39], [6.74, 8.95, 10.86], [2.03, 10.13, 10.78], [0.72, 1.69, 8.65], [3.79, 5.17, 3.21], [1.32, 7.14, 0.36], [0.56, 3.43, 3.37], [5.25, 6.91, 5.27], [8.45, 2.83, 8.88], [3.89, 7.73, 8.65], [10.65, 2.0, 5.73], [6.14, 3.54, 0.91], [2.81, 1.13, 6.02], [6.5, 4.11, 6.13], [2.72, 8.58, 5.56], [8.65, 4.19, 3.81]], "O": [[3.53, 0.08, 10.15], [0.53, 9.21, 0.72], [0.72, 0.62, 6.76], [9.44, 0.32, 5.98], [6.4, 0.24, 4.48], [7.53, 3.09, 10.62], [0.78, 3.16, 1.47], [10.55, 7.01, 1.21], [8.58, 9.71, 9.72], [3.17, 6.73, 4.96], [9.79, 2.45, 3.96], [4.39, 11.06, 6.67], [9.64, 6.86, 7.01], [10.35, 4.8, 2.9], [5.43, 5.11, 0.07], [2.07, 8.69, 3.3], [1.43, 2.67, 10.11], [2.22, 8.48, 7.64], [8.38, 9.5, 1.23], [11.08, 7.81, 9.76], [0.62, 0.06, 9.8], [7.68, 4.43, 2.06], [10.32, 2.73, 7.61], [2.52, 2.27, 7.64], [10.4, 9.48, 7.48], [9.99, 2.02, 10.0], [2.7, 8.18, 10.31], [3.77, 0.72, 2.92], [3.38, 9.85, 1.34], [5.7, 8.11, 9.38], [8.1, 7.28, 10.92], [4.4, 9.09, 4.28], [6.87, 3.11, 4.39], [7.74, 0.95, 8.45], [9.88, 1.09, 1.48], [0.03, 4.07, 5.57], [4.22, 2.34, 5.32], [1.36, 1.99, 4.67], [5.98, 10.82, 10.88], [7.38, 9.4, 6.83], [4.84, 4.89, 5.13], [6.23, 1.46, 1.82], [8.53, 4.15, 6.0], [9.09, 4.75, 8.88], [0.08, 10.83, 3.67], [6.52, 3.39, 7.95], [4.66, 2.36, 11.04], [4.7, 3.58, 2.54], [2.0, 4.69, 3.81], [1.13, 5.45, 10.78], [5.18, 6.65, 3.2], [8.61, 6.24, 4.26], [0.76, 5.75, 7.66], [2.88, 6.58, 1.77], [3.93, 5.85, 8.4], [1.73, 0.46, 1.14], [5.66, 8.4, 1.26], [6.73, 6.16, 6.48], [0.72, 8.19, 5.68], [6.7, 8.25, 4.66], [9.53, 8.93, 4.7], [2.14, 10.5, 5.13], [4.59, 8.26, 6.68]], "Sr": [[5.14, 1.25, 8.74], [8.12, 0.71, 0.07], [8.78, 11.09, 3.3], [10.03, 4.76, 0.31], [6.75, 5.82, 9.29], [0.04, 7.0, 3.62], [2.54, 4.62, 6.39], [3.16, 4.28, 10.32], [7.42, 6.98, 2.2]]}}, "density": {"method": "The volume that VASP's r²SCAN+rVV10 gave after the learned potential's quench.", "known_error": "It was 4% from the measured density (root mean square) in 45 oxide glasses and dense films.", "g_per_cm3": 7.92}, "thermal_conductivity": {"method": "Calculated by the harmonic theory of Allen and Feldman, in r²SCAN+rVV10 without spin, by our plane-wave PAW DFT code. That relaxed the cell's atoms again at its volume, to 0.003 eV/Å, and found its force constants by perturbation theory, at 500 eV and Γ. They were interpolated to 4×4×4 wavevectors, with the long-ranged forces of the Born charges. A mode's diffusivity sums its couplings to the others by the heat flux, and we gave that sum's delta function a Gaussian's standard deviation of 1 meV, which is four spacings of the lower half of the modes. The modes have Bose–Einstein statistics, and the structure is frozen at every temperature. Anharmonicity, the long free paths of sound waves, any electrons' heat and a film's interfaces are left out.", "known_error": "It usually reads low, and it failed its check on films. For about 55 bulk oxide glasses at room temperature, it gave a median 0.8 of the measured value, and 0.65 to 1.1 for eight in ten. About a quarter of those were measured as diffusivities, which we multiplied by our own heat capacities. For 19 oxide and nitride films the median was 0.8 too, but that range was 0.5 to 1.6, and it predicted the changes between one laboratory's films no better than assuming none. In–Zn and In–Ga–Zn oxides read 0.45 to 0.75, and no oxide of Hf or Zr could be checked. Other temperatures are nearly unchecked, and the cold values can be much lower still, as Si₃N₄'s was at 100 K.", "at_300_k_w_per_m_k": 0.71, "along_x_y_and_z_at_300_k_w_per_m_k": [0.739, 0.737, 0.653], "by_temperature_w_per_m_k": {"100 K": 0.376, "150 K": 0.501, "200 K": 0.595, "250 K": 0.662, "300 K": 0.71, "400 K": 0.77, "500 K": 0.803, "600 K": 0.823}}, "dielectric_response": {"method": "Perturbation theory in r²SCAN+rVV10 by our DFT code, on a shifted 2×2×2 mesh, with the ions' part from the harmonic modes at Γ. One soft mode can dominate that part in a cell.", "known_error": "These weren't themselves checked against measurements. In 356 oxide cells both constants were a median 2% above those of a method in VASP, whose static constant erred by about 25% against measured oxides. That one was 1.6 to 1.8 times too high for five of nine films with much La or Zr, and only 0.4 to 0.6 of the four highest measured constants, those of Nb₂O₅, SrTa₂O₆, LaLuO₃ and a bismuth borate.", "electronic_dielectric_constant": 3.89, "static_dielectric_constant": 16.7, "mean_born_charges_e": {"Hf": 4.74, "O": -2.4, "Sr": 2.6}}, "run_times": ["r²SCAN+rVV10 relaxation, perturbation theory with a field and Allen–Feldman sums in our DFT code (99 atoms): 928 s on 16 vCPUs (AMD EPYC)."]}